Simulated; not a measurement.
{"formula": "CaMg2Ag3", "space_group": "P4/mmm", "property": "optical response and colour of a metal", "method": {"name": "r²SCAN", "program": "dft", "known_error": "In our tests on 21 metals, its reflectance near 633 nm missed the measured one by 4 percentage points in the median, but by 19 to 28 in copper, TiN and AuAl₂, and in an earlier test by 38 in VN."}, "notes": ["The spectrum is that of independent particles, without local fields or spin–orbit coupling. The free electrons' damping isn't calculated, but taken as 0.1 eV. The transitions between bands are smeared by 0.1 eV, and their lifetimes, which would smooth peaks and dips, are left out.", "A reflectance is a flat surface's at normal incidence, and the colour is that of its mirror reflection in daylight. They and ε are means over polarisations. The film is free-standing and has that mean ε, and the sunlight is AM1.5G. The sphere is far smaller than the wavelength, and a value for a range is a mean over photon energy.", "r²SCAN puts the filled d bands of Ag too high, so any transitions from them begin too low, in a true metal by some tenths of an eV.", "The lowest plasmon is taken as the first energy at which ε₁ rises through zero with an ε₂ under 2, or under 5 if that zero is sharp. The strongest peak of energy loss can lie far higher. Over 8 eV ε₁ often grazes zero, so the plasmon can be many eV wide, and another zero could have counted. Its energy hasn't been tested against measurement."], "values": {"unscreened_plasma_energy_of_free_electrons_eV": 6.64, "least_unscreened_plasma_energy_over_polarisations_eV": 5.63, "polarisation_of_plasmon_and_onset": "across c", "lowest_plasmon_eV": 8.32, "interband_onset_eV": null, "reflectance_percent": {"450 nm": 82, "550 nm": 82, "633 nm": 82, "650 nm": 82}, "permittivity_at_633_nm": {"ε1": -19, "ε2": 10}, "interband_ε2": {"0.5 eV": 95, "0.75 eV": 39, "1 eV": 28, "1.25 eV": 20, "1.5 eV": 15, "2 eV": 8.9, "3 eV": 2.2, "5 eV": 2.7}, "plasmonic_quality_−ε1/ε2_at_633_nm": 1.8, "colour_CIELAB": {"L*": 93, "a*": 0, "b*": 0, "C*": 1}, "sunlight_absorbed_by_an_opaque_piece_percent": 17, "daylight_through_a_10_nm_film_percent": 36, "width_of_hyperbolic_range_eV": 0.0, "absorption_of_a_small_sphere_in_water_um2_per_um3": {"400 to 700 nm": 21, "700 to 1350 nm": 2.5}, "mean_interband_ε2_from_800_to_2500_nm": 34}, "structure": {"cell": {"a": 3.44, "c": 10.309}, "sites": [["Ca", "1a", 0, 0, 0], ["Mg", "2g", 0, 0, 0.3449], ["Ag", "1d", 0.5, 0.5, 0.5], ["Ag", "2h", 0.5, 0.5, 0.2017]], "relaxed_in": "r²SCAN", "starting_structure": "a calculated one from the Alexandria database"}, "ground_state": {"method": "r²SCAN", "program": "dft", "energy_above_hull_meV_per_atom": 33, "magnetic_order": "none"}, "notes_on_the_results": {"notes": ["The free electrons' plasma energy is 6.64 eV (7.1 across c and 5.6 along c). The plasmon is given for light polarised across c, where the crystal conducts best. With the transitions between bands, the lowest plasmon lies at 8.32 eV, where that polarisation's ε₁ rises through zero and ε₂, with the free electrons' part, is 1.3. By axis, the lowest plasmons are: none under 8 eV across c and 7.55 eV (a zero at 3.85 eV is too damped) along c.", "Up to 8 eV, the mean ε₂ of the transitions between bands has a local peak of 4.2 at 4.2 eV. For light polarised across c, the ε₂ of the transitions between bands is already over 1 at 0.3 eV, the lowest energy that is looked at, so no onset is given. A clear window, in which it stays under 1 just above the plasmon, is looked for only where the plasmon lies under 5 eV.", "At 633 nm, depending on the polarisation, it reflects 79% across c and 89% along c, a contrast of 10 points.", "Between 0.5 and 5 eV, a small sphere of it in water absorbs with its most prominent peak at 3.34 eV, where its cross-section for each volume is 164 μm² per μm³ and ε is −3.9 + 2.1i for the polarisation that absorbs most. The sphere's plasmon needs ε₁ near −3.5 and a small ε₂.", "From 3.86 eV to 4.11 eV, ε₁ is negative for one polarisation and positive for another, and that is the widest of several such stretches. But to count as hyperbolic it has to be larger in size than ε₂ in both, and no such range is 0.05 eV wide. Within that stretch it comes nearest at 4.00 eV, where ε is −2.1 + 3.2i across c and 0.71 + 4.3i along c."]}, "run_times": {"this_property": ["r²SCAN single point with independent-particle optics (6 atoms, 486 k-points, 87 bands, k·p interpolation between the k-points): 57 s on 4 vCPUs (AMD EPYC)."]}}